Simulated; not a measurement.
{"formula": "CaLaMnSnO6", "space_group": "P1", "property": "refractive index and optical absorption", "method": {"name": "r²SCAN+U by independent particles, moved to HSE06's gap, without excitons, local fields, phonons or spin–orbit coupling", "program": "dft", "known_error": "We have no test on magnets, and in our tests on 54 other crystals with direct gaps over 1.2 eV, it missed the refractive index measured below the gap by 3% on average."}, "notes": ["The onsets share the error of HSE06's gap. In our tests on 44 magnetic insulators of 3d metals, HSE06 missed the measured gap, mostly an edge of absorption, by 0.7 eV on average, and was usually too wide.", "The remaining notes are on the crystal's structure and ground state.", "In our tests on oxides, the gap in r²SCAN with a U missed measured ones by 0.5 eV on average, and was about as often too wide as too narrow.", "r²SCAN+U can choose the wrong magnetic order, or give one to a crystal that really has none.", "With a U, an order of the d orbitals can distort a crystal far more than it really does."], "caution": "Some of these results are doubtful; see the notes after them.", "values": {"refractive_index_at_long_wavelengths": 2.08, "electronic_permittivity": 4.31, "refractive_index_at_589_nm": 2.15, "refractive_index_at_589_nm_by_polarisation": {"at 46° from a": 2.1, "at 41° from c": 2.17, "at 37° from b": 2.18}, "birefringence_at_long_wavelengths": 0.079, "birefringence_at_589_nm": 0.081, "abbe_number": null, "onset_of_direct_absorption_at_1_per_μm_eV": 2.83, "onset_above_band_gap_eV": 0.43, "onset_of_direct_absorption_at_10_per_μm_eV": 3.0, "direct_absorption_at_589_nm_per_μm": 0, "efficiency_of_an_ideal_solar_cell_0.5_μm_thick_by_direct_absorption_percent": 5.4}, "structure": {"cell": {"a": 5.617, "b": 5.745, "c": 7.746, "alpha": 89.4, "beta": 89.52, "gamma": 86.14}, "sites": [["Ca", "1a", 0, 0, 0], ["Ca", "1a", 0.4891, 0.6028, 0.4982], ["La", "1a", 0.0069, 0.0951, 0.5012], ["La", "1a", 0.5189, 0.509, 0.0011], ["Mn", "1a", 0.0059, 0.5537, 0.2522], ["Mn", "1a", 0.5034, 0.0508, 0.7513], ["Sn", "1a", 0.0071, 0.5519, 0.7503], ["Sn", "1a", 0.5038, 0.0496, 0.2492], ["O", "1a", 0.0918, 0.5827, 0.0099], ["O", "1a", 0.2028, 0.8294, 0.7036], ["O", "1a", 0.2211, 0.8563, 0.2945], ["O", "1a", 0.2945, 0.3574, 0.2977], ["O", "1a", 0.314, 0.3401, 0.6999], ["O", "1a", 0.409, 0.0797, 0.9912], ["O", "1a", 0.589, 0.0175, 0.5094], ["O", "1a", 0.7061, 0.7706, 0.8011], ["O", "1a", 0.7149, 0.7445, 0.2088], ["O", "1a", 0.7893, 0.2393, 0.2022], ["O", "1a", 0.8164, 0.2696, 0.8008], ["O", "1a", 0.9098, 0.5251, 0.4929]], "relaxed_in": "r²SCAN+U (U = 1.7 eV on Mn)", "starting_structure": "a calculated one from the Alexandria database"}, "ground_state": {"method": "r²SCAN+U", "program": "dft", "energy_above_hull_meV_per_atom": 40, "magnetic_order": "ferromagnetic", "kind_of_order_is_decided_in_this_method": false}, "notes_on_the_results": {"notes": ["Every transition is moved up by 1.26 eV, which makes the least direct gap 2.49 eV, as in HSE06. The band gap in HSE06 is 2.39 eV, and without phonons nothing is absorbed between the two.", "The transition across r²SCAN+U's least direct gap, at Γ, is forbidden or nearly so: its Kane energy 2|p|²/m is under 0.01 eV. No transition at that point up to 3.0 eV higher has a mean Kane energy of 1 eV.", "Direct absorption that is under 1 per μm, but can still matter in a thick piece, begins at the least direct gap of 2.49 eV.", "Some polarisation reaches 1 per μm at 2.80 eV, and at 2.93 eV all of them do, a spread of 0.13 eV. The first polarisation lies at 33° from b and the last at 44° from a, 87° apart.", "Up to 9 eV, the mean ε₂, smoothed, has peaks of 1.4 at 3.1 eV, 2.3 at 4.7 eV and 4.5 at 7.2 eV.", "The mean index rises by 0.0905 from 656 to 486 nm, for an Abbe number of 12.7, which doesn't count, since the crystal absorbs at or near those wavelengths.", "Sunlight (AM1.5G) offers 7.6 mA/cm² above the band gap of 2.39 eV, of which a film 500 nm thick on a mirror, with no reflection at its front, absorbs 2.8 by direct transitions. With only the radiative loss of a perfect absorber with that gap, a film's efficiency would be 5.4%. That is as uncertain as the absorption near the edge.", "The shift exceeds the gap that it corrects, so the strength of the absorption near the edge is uncertain. Where that absorption is strong, the index is uncertain too, even at long wavelengths. In a magnet one shift for all transitions is crude, and those within an ion's own shell, which colour many such crystals, are missing. r²SCAN+U misplaces the f levels of La, so the transitions from or to them are unreliable.", "The remaining notes are on the crystal's structure and ground state.", "The crystal's relaxation began in space group Pc with 20 atoms in the primitive cell, and didn't keep that symmetry.", "The magnetic order is undecided, since an order that lay near or below parallel spins in rougher runs has no final run on this structure.", "The gap depends on the magnetic order: on the k-points of the final runs in r²SCAN+U, an order with opposed spins at +1.9 meV per Mn has a gap about 0.6 eV wider than the given order's."]}, "run_times": {"this_property": ["HSE06 single point with band energies (20 atoms, 32 k-points, bands at 1 k-point, spin-polarised): 1.8 min on 16 vCPUs (AMD EPYC).", "r²SCAN+U single point with independent-particle optics, 2 runs (20 atoms, 150 k-points, spin-polarised): 2.7 min (1 k-point for the optics, 70 empty bands) and 31 min (100 empty bands) on 16 vCPUs (AMD EPYC).", "Together these used 9.5 vCPU-hours."]}}